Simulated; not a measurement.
{"formula": "VMo2S4", "space_group": "C2/m", "property": "relaxed structure and formation energy", "method": {"name": "r²SCAN", "program": "dft", "known_error": "On compounds other than oxides and halides in our tests, it missed measured formation enthalpies by 0.06 eV per atom and volumes by 1.6% on average. Its competing phases and elements may have used any of our builds. Put on one zero, their energies agreed within 0.13 meV per atom in nine of ten, but about one magnetic run in fifty ended in another state."}, "notes": ["A learned potential took the relaxation's first steps, and DFT finished it. No distortion of lower symmetry was looked for, except any that an order of spins or orbitals brings, so the crystal may be unstable against one.", "The hull is built from a list of measured and predicted phases of these elements, in the same method. Most of those were relaxed by a learned potential and then loosely by DFT, which in a few left the potential's cell as it was.", "In our tests the cohesive energies of 22 transition metals missed by 0.4 eV per atom on average, and a compound carries its elements' errors in proportion.", "A label such as S1 counts that element's sites, in the structure's order.", "The formation energy is relative to bcc V, bcc Mo and orthorhombic S₈.", "Our list of phases has no other structure of this formula, so none was compared.", "Its gap is called direct or indirect in the zone of the magnetic cell, which is twice as large as the crystal's primitive cell and folds its bands.", "r²SCAN can choose the wrong magnetic order, or give one to a crystal that really has none."], "caution": "Some of these results are doubtful; see the notes after them.", "values": {"formation_energy_eV_per_atom": -0.985, "energy_above_hull_meV_per_atom": 21, "cohesive_energy_eV_per_atom": 4.95, "band_gap_eV": 0.09, "gap_is_direct": false, "least_direct_gap_eV": 0.14, "density_g_per_cm3": 5.32, "volume_Å3_per_atom": 16.53, "magnetic_order": "antiferromagnetic", "kind_of_order_is_decided_in_this_method": true, "net_moment_μB_per_formula_unit": 0.0, "dimensions_of_bonding": 3, "is_polar": false, "nearest_neighbours_Å": {"Mo–S": 2.37, "V–S": 2.47}, "neighbours": {"V": "6 S at 2.47 Å, 2 Mo at 3.11 Å and 2 V at 3.26 Å [VS₆ octahedron, angles 82 to 98°]", "Mo": "6 S at 2.37 to 2.61 Å, 4 Mo (2 at 2.80 and 2 at 3.26 Å) and 1 V at 3.11 Å [MoS₆ octahedron, uneven bonds, angles 78 to 108°]", "S1": "3 Mo (1 at 2.37 and 2 at 2.39 Å) and 1 V at 2.47 Å", "S2": "2 V at 2.47 Å and 3 Mo (2 at 2.57 and 1 at 2.61 Å)"}, "lowest_mixture_of_other_formulas": [{"formula": "MoS2", "space_group": "P6_3/mmc", "share_of_atoms": 0.643, "formation_energy_eV_per_atom": -0.977, "structure_is_from": "the Materials Project"}, {"formula": "VS", "space_group": "P6_3/mmc", "share_of_atoms": 0.286, "formation_energy_eV_per_atom": -1.319, "structure_is_from": "the Materials Project"}, {"formula": "Mo", "share_of_atoms": 0.071}], "energy_above_that_mixture_meV_per_atom": 21}, "measured": ["Measured at an unlisted temperature: a = 12.827 Å, b = 3.236 Å, c = 5.949 Å and β = 114.68° (Wada et al., Journal of Solid State Chemistry 63, 369, 1986; COD 1530968). The relaxed volume is 3.1% larger. In the measured cell, the relaxed fractional coordinates put every atom within 0.07 Å of its measured place.", "Measured: volume 16.03 Å³/atom (diffraction)."], "structure": {"cell": {"a": 13.027, "b": 3.256, "c": 5.961, "beta": 113.74}, "sites": [["V", "2a", 0, 0, 0], ["Mo", "4i", 0.2571, 0, 0.3153], ["S", "4i", 0.1087, 0, 0.4484], ["S", "4i", 0.3616, 0, 0.0229]], "relaxed_in": "r²SCAN", "before_relaxation": {"source": "a measured one from the Crystallography Open Database", "space_group": "C2/m", "cell": {"a": 12.827, "b": 3.236, "c": 5.949, "beta": 114.68}, "sites": [["V", "2a", 0, 0, 0], ["Mo", "4i", 0.2561, 0, 0.3096], ["S", "4i", 0.1062, 0, 0.4493], ["S", "4i", 0.3675, 0, 0.0274]]}}, "notes_on_the_results": {"notes": ["Through its 6 S, V shares faces with 2 Mo, edges with 2 V, and corners with 12 Mo. Through its 6 S, Mo shares a face with 1 V, edges with 6 Mo, and corners with 6 V.", "The relaxed crystal is itself among the listed phases, one from the Materials Project, and the Materials Project or the COD lists a sample in its space group.", "In its magnetic order, a distortion strains the crystal by up to 0.2%, which is averaged out in the structure that is given.", "Calculated moments can open a gap as narrow as this crystal's in one that is really a metal, as r²SCAN's do in TaSe₂, though a real gap may also be wider."]}, "run_times": {"relaxation_and_ground_state": ["r²SCAN single point, 2 runs (7 atoms): 10 s (80 k-points, spin-polarised) and 12 s (384 k-points, light settings) on 4 vCPUs (AMD EPYC).", "r²SCAN single point, 12 runs (spin-polarised): from 6 s (7 atoms, 480 k-points, light settings) to 18 s (14 atoms, 192 k-points, light settings) on 16 vCPUs, summing to 2.2 min.", "r²SCAN relaxation, 2 runs (spin-polarised): 16 s (7 atoms, 384 k-points, 8 steps) and 32 s (14 atoms, 210 k-points, 6 steps) on 16 vCPUs (AMD EPYC).", "r²SCAN single point (28 atoms, 120 k-points, spin-polarised, light settings): 57 s on 16 vCPUs (AMD EPYC).", "r²SCAN single point with band energies, 2 runs (14 atoms, 210 k-points, spin-polarised): 23 s (bands at 14 k-points) and 28 s (bands at 262 k-points) on 16 vCPUs (AMD EPYC).", "Together these used 78 vCPU-minutes."]}}